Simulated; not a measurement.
{"formula": "Ca6Ag2Au", "space_group": "Immm", "property": "plasma frequency and Fermi velocity", "method": {"name": "r²SCAN", "program": "The DFT code and BoltzTraP2 26.3.1", "known_error": "In our tests on 28 metals, its plasma frequencies missed the measured ones by 13% in the median and were mostly too high, most of all in the magnets Fe and FeSn, at 1.7 and 2.6 times the measured."}, "notes": ["BoltzTraP2 interpolated the bands from 10429 irreducible k-points. The sums over the Fermi surface are at 300 K, without spin–orbit coupling. The plasma frequency is Drude's, unscreened. All electrons are taken to have one mean free path λ, which isn't calculated. Correlations that make electrons heavier are left out."], "values": {"plasma_frequency_eV": 2.58, "rms_fermi_velocity_1e5_m_per_s": 3.06, "resistivity_times_mean_free_path_1e-16_ohm_m2": 24.6, "lowest_plasma_frequency_eV": 2.55, "highest_plasma_frequency_eV": 2.6, "resistivity_times_mean_free_path_along_best_axis_1e-16_ohm_m2": 24.4, "resistivity_times_mean_free_path_along_worst_axis_1e-16_ohm_m2": 24.8}, "structure": {"cell": {"a": 9.904, "b": 10.258, "c": 10.716}, "sites": [["Ca", "8l", 0, 0.3109, 0.2483], ["Ca", "8m", 0.2058, 0, 0.1662], ["Ca", "8n", 0.2673, 0.3271, 0], ["Ag", "4g", 0, 0.1498, 0], ["Ag", "4i", 0, 0, 0.372], ["Au", "2b", 0, 0.5, 0.5], ["Au", "2d", 0.5, 0, 0.5]], "relaxed_in": "r²SCAN", "starting_structure": "a calculated one from the Alexandria database"}, "ground_state": {"method": "r²SCAN", "program": "dft", "energy_above_hull_meV_per_atom": 74, "magnetic_order": "none"}, "notes_on_the_results": {"notes": ["The plasma frequency is 2.60 eV along c, 2.58 along b and 2.55 along a, with a root mean square of 2.58. On their own k-mesh, these sums have 0.82 states per eV and atom at the Fermi level.", "The resistivity times λ is 24.4 × 10⁻¹⁶ Ω m² along b, 24.7 along a and 24.8 along c, with a harmonic mean of 24.6."]}, "run_times": {"this_property": ["r²SCAN single point with band energies, 48 runs (18 atoms, 96 k-points): from 13 s (bands at 74 k-points) to 2.5 min (bands at 320 k-points) on 16 vCPUs, summing to 62 min.", "BoltzTraP2, band interpolation and Boltzmann transport, 5 runs (18 atoms, 12 bands): from 2 s (74 irreducible k-points) to 12 s (1,245 irreducible k-points) on 4 vCPUs (AMD EPYC), summing to 25 s.", "BoltzTraP2, band interpolation and Boltzmann transport, 2 runs (18 atoms, 12 bands): 45 s (3,736 irreducible k-points) and 6.9 min (10,429 irreducible k-points) on 32 vCPUs (AMD EPYC).", "Together these used 21 vCPU-hours."]}}